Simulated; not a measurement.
{"formula": "CsSrF3", "space_group": "Pm-3m", "property": "electric field gradients and quadrupole couplings", "method": {"name": "r²SCAN", "program": "dft", "known_error": "In our tests on 74 crystals, 83 quadrupole couplings of various elements lay typically 10% from the measured ones, and within 25% four times in five, though small ones can be far off."}, "notes": ["The gradients are for atoms at rest. Vzz is the tensor's principal value of largest size.", "The remaining notes are on the crystal's structure and ground state.", "The gap of a halide in r²SCAN is typically 25 to 35% too narrow, by our tests."], "structure": {"cell": {"a": 4.763}, "sites": [["Cs", "1a", 0, 0, 0], ["Sr", "1b", 0.5, 0.5, 0.5], ["F", "3c", 0, 0.5, 0.5]], "relaxed_in": "r²SCAN", "starting_structure": "a calculated one from the Materials Project"}, "values": {"sites": {"Cs": {"Vzz_1e21_V_per_m2": 0.0}, "Sr": {"Vzz_1e21_V_per_m2": 0.0}, "F": {"Vzz_1e21_V_per_m2": -0.71, "asymmetry": 0.0, "Vzz_axis": "along ⟨100⟩ (towards a neighbouring Sr)"}}}, "ground_state": {"method": "r²SCAN", "program": "dft", "energy_above_hull_meV_per_atom": 18, "magnetic_order": "none"}, "notes_on_the_results": {"notes": ["Among the atoms of F, Vzz lies along 3 different directions.", "By Löwdin's projections, F's p orbital along the axis of Vzz holds 1.88 electrons, and the two across it 1.88 each on average. These counts move charge from anions to cations, so they compare only between sites with like neighbours, and to about 0.03 electron. In our tests an imbalance of under 0.2 electron followed the gradient poorly."]}, "run_times": {"this_property": ["r²SCAN single point with electric field gradients (5 atoms, 500 k-points): 4 s on 4 vCPUs (AMD EPYC).", "r²SCAN single point (5 atoms, 500 k-points): 4 s on 4 vCPUs (AMD EPYC).", "Together these used 32 vCPU-seconds."]}}